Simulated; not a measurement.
{"formula": "Zn2(O2)F4", "space_group": "Cm", "property": "band gap", "method": {"name": "HSE06, without phonons or spin–orbit coupling", "program": "dft", "known_error": "We have no test on such magnets, and in our tests on 44 magnetic insulators of 3d metals HSE06 missed the measured gap by 0.7 eV on average."}, "notes": ["Whether the gap is direct is judged in the zone of the magnetic cell, which is twice as large as the crystal's primitive cell and folds its bands.", "The remaining notes are on the crystal's structure and ground state.", "r²SCAN+rVV10 can choose the wrong magnetic order, or give one to a crystal that really has none."], "caution": "The crystal's structure or ground state is in some doubt; see the notes after the results.", "values": {"band_gap_eV": 4.64, "gap_type": "indirect", "least_direct_gap_eV": 4.82, "sizes_of_the_largest_moments_within_atomic_spheres_μB": {"O": 0.57}}, "structure": {"cell": {"a": 5.417, "b": 3.119, "c": 11.936, "beta": 90.59}, "sites": [["Zn", "2a", 0, 0, 0], ["Zn", "2a", 0.3263, 0, 0.6624], ["O", "2a", 0.015, 0, 0.2825], ["O", "2a", 0.9763, 0, 0.3813], ["F", "2a", 0.3315, 0, 0.9204], ["F", "2a", 0.6578, 0, 0.582], ["F", "2a", 0.6686, 0, 0.0804], ["F", "2a", 0.9948, 0, 0.742]], "relaxed_in": "r²SCAN+rVV10", "starting_structure": "a calculated one from the Alexandria database"}, "ground_state": {"method": "r²SCAN+rVV10", "program": "dft", "energy_above_hull_meV_per_atom": 71, "band_gap_eV": 2.76, "magnetic_order": "antiferromagnetic"}, "notes_on_the_results": {"notes": ["The remaining notes are on the crystal's structure and ground state.", "In its magnetic order, a distortion strains the crystal by up to 0.4% and shifts atoms by up to 0.09 Å, which is averaged out in the structure that is given."]}, "run_times": {"this_property": ["HSE06 single point with band energies (16 atoms, 32 k-points, bands at 4 k-points, spin-polarised): 38 s on 16 vCPUs (AMD EPYC)."]}}